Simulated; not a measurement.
{"formula": "Sr4YIn5", "space_group": "P4/mmm", "property": "surface energy and work function", "of": {"face": "(0 0 1)", "terminations": ["Sr, with In at 2.10 Å, Sr at 4.16 Å, In at 6.24 Å, Sr at 8.32 Å and In at 10.39 Å beneath it as cut", "In, with Y at 1.68 Å beneath it as cut"]}, "method": {"name": "r²SCAN on a slab", "program": "dft", "known_error": "In our r²SCAN tests, work functions were 0.2 eV too low on average and up to 0.7 (37 faces of 16 crystals), and five elements' mean surface energies within 21% of measurement; compounds' are untested."}, "notes": ["The surface stress is rough: in our test on one face of a metal, it went from 0.8 to 1.9 N/m with the mesh and the thickness.", "The cut breaks 25.3 Sr–In (3.55 Å) and 6.3 Sr–Y (3.85 Å) bonds per nm², for the two new faces together.", "The slab's two sides differ, so its energy and stress are their means, and any pair of numbers is in the order of the terminations.", "The slab is bare and stoichiometric. A learned potential (PET-OMat) chose its cut and starting positions, from which r²SCAN relaxed it, with its middle held. A reconstruction may have been missed, and no other thickness was tried."], "structure": {"cell": {"a": 3.973, "c": 20.177}, "sites": [["Sr", "2g", 0, 0, 0.1907], ["Sr", "2g", 0, 0, 0.397], ["Y", "1a", 0, 0, 0], ["In", "1d", 0.5, 0.5, 0.5], ["In", "2h", 0.5, 0.5, 0.0833], ["In", "2h", 0.5, 0.5, 0.2946]], "relaxed_in": "r²SCAN", "starting_structure": "a calculated one from the Alexandria database", "slab": {"atoms": 10, "thickness_A": 20.2, "surface_cell": {"a": 3.97, "b": 3.97, "gamma": 90.0}}}, "values": {"mean_surface_energy_J_per_m2": 0.78, "work_function_eV": [2.71, 4.24], "mean_tensile_surface_stress_averaged_over_directions_N_per_m": 0.5, "outer_atoms_move_out_from_slab_middle_A": [{"Sr": -0.08}, {"In": -0.03}]}, "ground_state": {"method": "r²SCAN", "program": "dft", "energy_above_hull_meV_per_atom": 24, "magnetic_order": "none"}, "notes_on_the_results": {"notes": ["Another cut of this face gives 0.85 J/m², as the mean of its two sides."]}, "run_times": {"this_property": ["The learned potential PET-OMat, first guess at the structure, which DFT may not use (10 atoms): 7 s on 4 vCPUs (Intel Xeon).", "The learned potential PET-OMat, screening and relaxations of candidate slabs, 3 runs (at most 112 atoms): from 33 s (1 face) to 5.2 min (15 faces) on 16 vCPUs (AMD EPYC), summing to 6.5 min.", "r²SCAN relaxation in a fixed cell, 5 runs (cell with vacuum): from 18 s (10 atoms, 100 k-points, 4 steps) to 94 s (30 atoms, 20 k-points, 8 steps) on 16 vCPUs, summing to 3.5 min.", "r²SCAN single point, 8 runs: from 7 s (10 atoms, 784 k-points) to 87 s (30 atoms, 42 k-points, cell with vacuum) on 16 vCPUs, summing to 6.4 min.", "r²SCAN single point (10 atoms, 196 k-points, cell with vacuum): 64 s on 4 vCPUs (Intel Xeon).", "Together these used 4.5 vCPU-hours.", "These runs were for 5 cuts of its faces together."]}}